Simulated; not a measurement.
{"title": "CF₄ breaking the Si–N back bond of (*N)₃SiF, on amorphous Si₃N₄ with 4.3 F and 4.3 NH per nm², at site 1", "sort": "cleavage of a back bond", "process": "chemical etching, by neutral molecules or atoms in a vacuum, with no ions, light or solvent", "equation": "(*N)₃SiF + CF₄(g) → (*N)₂SiF₂ + *N(CF₃)", "notation": "A star marks an atom that is bound to the rest of the solid, a dot a dangling bond, and (g) one molecule or atom in the gas.", "surface": "amorphous Si₃N₄ with 4.3 F and 4.3 NH per nm². The values are those of this slab's site 1 alone, and a glass's other sites can differ widely, even with the same formula.", "molecules": ["CF₄, carbon tetrafluoride"], "series": [{"series": "A molecule breaks one of a surface atom's bonds (the proton's relay: none; the surface: amorphous Si₃N₄ with 4.3 F and 4.3 NH per nm²; the site: 1; the bond: to *N (a back bond); the atom's end groups: F; the atom's bonds to the solid: 3)", "what_changes": "the etchant", "here": "CF₄"}, {"series": "A molecule breaks one of a surface atom's bonds (the etchant: CF₄; the proton's relay: none; the atom's end groups: F; the atom's bonds to the solid: 3; the kind of bond: one to the solid)", "what_changes": "the surface and its site", "here": "amorphous Si₃N₄ with 4.3 F and 4.3 NH per nm²; site 1; (*N)₃SiF; bond to *N (a back bond)"}, {"series": "A molecule breaks one of a surface atom's bonds (the etchant: CF₄; the proton's relay: none; the surface: amorphous Si₃N₄ with 4.3 F and 4.3 NH per nm²; the site: 1; the atom's end groups at first: F; the kind of bond: one to the solid; the earlier steps' gas: HF)", "what_changes": "the number of earlier steps on that atom", "here": "0, (*N)₃SiF, bond to *N (a back bond)"}], "method": {"slab": "The slab was cut from a glass that learned NEP potentials quenched from the melt, and that r²SCAN+rVV10 relaxed to zero stress. Its lower part is held, and the cut bonds there are capped with H. The learned PET-MAD-S 1.6 annealed both the glass and the slab's top, and r²SCAN+rVV10 then chose among several forms. For this record DFT relaxed all but the 39 held atoms of the slab's 95 (Si₃₁N₄₁H₁₈F₅), in a periodic cell of 10.73 by 10.87 Å at 87° (1.16 nm²) that is 25 Å high. The cell's sides and the held atoms' places were set beforehand, with our DFT code, another plane-wave PAW code.", "dft": "Plane-wave PAW DFT in VASP 6.6.1, with a cutoff of 500 eV, the Γ point alone, Gaussian smearing of 0.01 eV and a dipole correction. Each gas is one molecule in a box, at the same cutoff. The PAW datasets are VASP's C_GW_new, F_GW_new, H_GW, N_GW_new and Si, whose projectors are applied in real space on slabs. Structures were converged on r²SCAN+rVV10's own forces, to 0.03 eV/Å unless a doubt says otherwise, by our optimiser, in which a learned potential only chooses the next point. Each energy is then a single point from a fresh start, with its total moment held at a whole number. Where a closed shell on a slab had orbitals that polarise easily, or a narrow gap, a start with opposed moments was tried too, and a triplet if that won, if the gap was narrow or, in r²SCAN+rVV10, if one atom had filled and empty levels close together. A molecule with a small gap was tried at other total moments. Other methods began from r²SCAN+rVV10's moments, and on a slab kept an open shell's total. The lowest state is given, and that search can miss a lower one. The values in HSE06-D3(BJ), rev-vdW-DF2 and RPBE are such single points on r²SCAN+rVV10's structures, and not those methods' own minima or saddles. RPBE has no dispersion term, so can put a state that dispersion binds, as it does a large adsorbed molecule, far too high. Short launches in RPBE start each run, seed its spins, and print the charges of r²SCAN+rVV10's orbitals, which they then hold still. Their energies and forces, of which VASP can warn, aren't used. HSE06's exact exchange is on VASP's coarser grid (PRECFOCK = Fast), which by an estimate puts about 1% of such cases off by 0.02 to 0.05 eV, or over 10% of a small value.", "search": "Paths were searched with the potential PET-MAD (PET-MAD-S 1.6, learned from r²SCAN without spin), with D3(BJ) added. From 3 choices of reacting atoms it relaxed 97 poses with the bonds half made, tried to climb from 4 of them to saddles, and drove the bonds from 10 other starts, and found 5 paths, repeats included. 2 of the lowest paths were then tried in DFT. The record gives one that runs downhill from the gas if there is one, and otherwise the lowest, preferring those without side reactions. Each saddle has a negative curvature in DFT, and was followed down on both sides. A lower path, or another reaction altogether, may exist. Any barrier between the gas and the path's start wasn't searched for in DFT. Beside those counts, a second search from 23 new starts, with another learned potential, offered DFT no further path. The lowest product was also sought by a second search, from new starts.", "zero_point_terms": "They are harmonic, from the vibrations of 12 atoms at and around the reacting bonds, with all the others held. DFT's are from central differences of 0.03 Å, which soften the turning of an X–H, so that a free H₂'s or HF's reads up to about 200i cm⁻¹. "}, "known_errors": ["Where 17 saddles from the same search were set against experiments, mostly for small molecules on silicon and metals, r²SCAN+rVV10's energy from the gas was off by 0.38 eV on average (70% of their mean size), and too low in 16. Against seven measured activation energies of eliminations from silanes, halodisilanes and germanes in the gas, r²SCAN+rVV10 with zero-point terms was off by 0.18 eV on average (8%), and missed our mark on the changes between like reactions (0.28 eV off, or about 100% of their mean size). On those molecules ωB97M-V (7%) and CCSD(T) (5%) met our marks. The highest step of one atom's removal didn't predict the measured activation energies of eight whole etches of Si and SiO₂, and missed our mark. Three of those, all by halogens or their atoms, had a stage for which no path to a stable product was found, and the other five were off by 0.8 eV on average (about 80%). These checks, and any counts of repeated searches, are from calculations in our DFT code, another code. The quickest 26 of 28 steps that were searched afresh in both codes had the same sort of outcome, though in one a search found only a part of the path. Their r²SCAN+rVV10 barriers and other energies differed by a mean 0.018 eV (under 2%), and by at most 0.05 eV but for two reaction energies (0.13 and 0.28 eV), whose searches probably found different products. The other 2 weren't compared.", "In a random 44 steps with a whole barrier, a harder search from another seed moved that by a mean 0.04 eV (3%), and lowered no highest saddle by over 0.05 eV, but in two it found only a barrier 0.3 or 0.5 eV (5 or 48%) higher. Of eight with a partial or stray path, it lowered one by 1.05 eV (75% of those barriers' mean). Of 11 with no barrier, it gave a saddle in one. ", "Energies are electronic ones, extrapolated to no smearing, with no zero-point, thermal or entropy terms and no spin–orbit coupling. They hold for this slab and coverage, and the slab's size wasn't varied for this case."], "doubts": ["This is one patch of 1.2 nm² of one glass, whose sites differ from each other and from other patches'. Its top has tetrahedra that share an edge, which may be unusually reactive.", "Some of these results are doubtful; see the notes after them."], "reacting_bonds": {"mechanism_searched": "The reacting Si atom gains F, and the N atom from which it parts gains CF₃.", "site_and_mechanism": "directly", "bonds_to_form": ["Si71–F97", "N66–C96"], "bonds_to_break": ["F97–C96", "Si71–N66"]}, "outcome": "One saddle was found on the path.", "values": [{"quantity": "barrier", "definition": "The energy of the saddle less that of the path's start.", "eV": {"r²SCAN+rVV10": 3.64, "HSE06-D3(BJ)": 4.14, "rev-vdW-DF2": 3.44, "RPBE": 3.9}, "agreement": "The slab's 3 methods with dispersion span 0.70 eV, or 19% of r²SCAN+rVV10's value.", "zero_point_term_to_add_eV": {"r²SCAN+rVV10": -0.05}}, {"quantity": "saddle's energy from the gas", "definition": "The energy of the saddle less that of the reactants apart. It's negative where the saddle lies below the gas's level.", "eV": {"r²SCAN+rVV10": 3.33, "HSE06-D3(BJ)": 3.91, "rev-vdW-DF2": 3.19, "RPBE": 4.03}, "agreement": "The slab's 3 methods with dispersion agree on the sign, and span 0.72 eV, or 22% of r²SCAN+rVV10's value. RPBE, without dispersion, has the same sign as r²SCAN+rVV10.", "zero_point_term_to_add_eV": {"r²SCAN+rVV10": -0.04}}, {"quantity": "reverse barrier", "definition": "The energy of the saddle less that of the path's end.", "eV": {"r²SCAN+rVV10": 2.79, "HSE06-D3(BJ)": 3.01, "rev-vdW-DF2": 2.53, "RPBE": 2.33}, "agreement": "The slab's 3 methods with dispersion span 0.48 eV, or 17% of r²SCAN+rVV10's value.", "zero_point_term_to_add_eV": {"r²SCAN+rVV10": -0.07}}, {"quantity": "largest rise", "definition": "Each method's own largest rise from one state to a later one, between the reactants and the products, among the states that it calculated. In r²SCAN+rVV10 it's from the path's start to the saddle.", "eV": {"r²SCAN+rVV10": 3.64, "HSE06-D3(BJ)": 4.14, "rev-vdW-DF2": 3.44, "RPBE": 4.03}, "agreement": "The slab's 3 methods with dispersion span 0.70 eV, or 19% of r²SCAN+rVV10's value.", "zero_point_term_to_add_eV": {"r²SCAN+rVV10": -0.05}}, {"quantity": "adsorption energy", "definition": "The energy of the path's start less that of the reactants apart. It's negative where the gas binds, before it reacts. Only places near the reacting sites were searched.", "eV": {"r²SCAN+rVV10": -0.31, "HSE06-D3(BJ)": -0.23, "rev-vdW-DF2": -0.25, "RPBE": 0.13}, "agreement": "The slab's 3 methods with dispersion agree on the sign, and span 0.08 eV, or 26% of r²SCAN+rVV10's value. RPBE, without dispersion, has the opposite sign to r²SCAN+rVV10.", "zero_point_term_to_add_eV": {"r²SCAN+rVV10": 0.01}}, {"quantity": "reaction energy", "definition": "The energy of the path's end less that of the reactants apart. It's negative where the step releases energy. The product is the minimum in which this path ends, and may not be the lowest.", "eV": {"r²SCAN+rVV10": 0.54, "HSE06-D3(BJ)": 0.9, "rev-vdW-DF2": 0.66, "RPBE": 1.71}, "agreement": "The slab's 3 methods with dispersion agree on the sign, and span 0.36 eV, or 67% of r²SCAN+rVV10's value. RPBE, without dispersion, has the same sign as r²SCAN+rVV10.", "zero_point_term_to_add_eV": {"r²SCAN+rVV10": 0.03}}, {"quantity": "reaction energy to the lowest product found", "definition": "The same equation's energy, to the lowest product of a separate search over sites and conformers, which a learned potential proposed and DFT relaxed. No path to that product was calculated. This case's series take this value. Its route or site: directly. In it N70 is bonded to C96, Si69 and Si60; Si71 is bonded to F97, F95, N58 and N66; C96 is bonded to F100, F99, F98 and N70; F97 is bonded to Si71.", "eV": {"r²SCAN+rVV10": -0.99, "HSE06-D3(BJ)": -0.73, "rev-vdW-DF2": -0.74, "RPBE": 0.22}, "agreement": "The slab's 3 methods with dispersion agree on the sign, and span 0.26 eV, or 26% of r²SCAN+rVV10's value. RPBE, without dispersion, has the opposite sign to r²SCAN+rVV10."}], "rate_constants": {"about": "log₁₀ of rates in s⁻¹ over one saddle at one site, by harmonic transition-state theory. Each takes its method's energies, and r²SCAN+rVV10's quantum vibrations of the atoms that the zero-point terms cover, with those under 50 cm⁻¹ raised to that. The spread is that of the methods with dispersion. It isn't the whole error, since tunnelling, other paths, anharmonic motion and the other atoms' entropy are left out. None is given where a barrier is too low for the theory, or from a molecule that the method binds by under 3kT. They haven't been checked against measurements, and aren't rates of growth or etching.", "tables": [{"of": "From the gas over the saddle. It's for a free site and an ideal gas at 1 Torr, and holds while adsorbed molecules mostly desorb again. None is given where they would mostly fill the site.", "rates": [{"celsius": 25, "log10_per_second": {"r²SCAN+rVV10": -54.5, "HSE06-D3(BJ)": -64.3, "rev-vdW-DF2": -52.2, "RPBE": -66.4}, "spread_in_decades": 12.1}, {"celsius": 250, "log10_per_second": {"r²SCAN+rVV10": -30.1, "HSE06-D3(BJ)": -35.7, "rev-vdW-DF2": -28.8, "RPBE": -36.9}, "spread_in_decades": 6.9}, {"celsius": 600, "log10_per_second": {"r²SCAN+rVV10": -16.9, "HSE06-D3(BJ)": -20.3, "rev-vdW-DF2": -16.1, "RPBE": -21.0}, "spread_in_decades": 4.2}]}, {"of": "From the path's start over the saddle. The molecule can desorb instead, so this doesn't rank gases by how readily they react.", "rates": [{"celsius": 25, "log10_per_second": {"r²SCAN+rVV10": -48.9, "HSE06-D3(BJ)": -57.4, "rev-vdW-DF2": -45.7, "RPBE": null}, "spread_in_decades": 11.7}, {"celsius": 250, "log10_per_second": {"r²SCAN+rVV10": -22.8, "HSE06-D3(BJ)": -27.6, "rev-vdW-DF2": -21.0, "RPBE": null}, "spread_in_decades": 6.6}, {"celsius": 600, "log10_per_second": {"r²SCAN+rVV10": -8.9, "HSE06-D3(BJ)": null, "rev-vdW-DF2": -7.8, "RPBE": null}}]}, {"of": "Backwards from the path's end over the saddle.", "rates": [{"celsius": 25, "log10_per_second": {"r²SCAN+rVV10": -32.7, "HSE06-D3(BJ)": -36.3, "rev-vdW-DF2": -28.3, "RPBE": -24.8}, "spread_in_decades": 8.0}, {"celsius": 250, "log10_per_second": {"r²SCAN+rVV10": -12.6, "HSE06-D3(BJ)": -14.6, "rev-vdW-DF2": -10.1, "RPBE": -8.1}, "spread_in_decades": 4.5}, {"celsius": 600, "log10_per_second": {"r²SCAN+rVV10": -1.9, "HSE06-D3(BJ)": -3.1, "rev-vdW-DF2": -0.4, "RPBE": 0.8}, "spread_in_decades": 2.7}]}]}, "notes": ["HSE06-D3(BJ)'s values, and any that build on them, are less sure for the saddle, where r²SCAN+rVV10's gap is under 0.3 eV, since exact exchange on so few k-points can open a false gap."], "states": {"about": "All of these are r²SCAN+rVV10's, unless a key names another method. An atom's number is its place in the cell, and a bonded neighbour is any atom within about 1.3 times the sum of the covalent radii, which at a saddle can be a mere contact. Energies count from the surface before the step, with any arriving gas far away. An imaginary wavenumber is from DFT's curvature along a direction that the optimiser's model gave, so its size is roughly a lower limit. Stiff vibrations are the harmonic ones above 1300 cm⁻¹, of the atoms around the reacting bonds alone. An atom's moment is that within its Voronoi cell. A slab's gap and edges are those of the whole thin slab at its k-points, surface states and underside included, so they aren't the material's own. Where a molecule has no bound empty level, its LUMO is a state of its box. The dipole is the whole cell's, and is positive where its positive end is on top. Bader's charges are from VASP's smooth valence density, in basins that critic2 found, and in tests lay up to 0.23 e from those of our DFT code (about 6% of Si's, and 10% of H's). ", "in_order": [{"state": "the surface before the step", "is": "a minimum", "lengths_Å": {"Si71–N66": 1.73}, "bonded_neighbours_Å": {"N66": "Si71 1.73, Si63 1.74, Si51 1.74", "Si71": "F95 1.58, N66 1.73, N70 1.77, N58 1.80"}, "bader_charges_e": {"N66": -2.31, "Si71": 3.12}, "gap_eV": {"r²SCAN+rVV10": 4.04, "HSE06-D3(BJ)": 4.97}, "band_edges_from_the_vacuum_eV": {"r²SCAN+rVV10": {"highest_filled": -6.24, "lowest_empty": -2.2}, "HSE06-D3(BJ)": {"highest_filled": -6.93, "lowest_empty": -1.96}}, "dipole_e_Å": -0.63}, {"state": "the arriving gas", "is": "a molecule of CF₄", "lengths_Å": {"F97–C96": 1.32}, "bonded_neighbours_Å": {"C96": "F99 1.32, F100 1.32, F97 1.32, F98 1.32", "F97": "C96 1.32"}, "bader_charges_e": {"C96": 2.64, "F97": -0.66}, "homo_lumo_gap_eV": {"r²SCAN+rVV10": 10.78, "HSE06-D3(BJ)": 11.86}}, {"state": "the path's start", "is": "a minimum", "energy_eV": -0.31, "lengths_Å": {"Si71–F97": 3.98, "N66–C96": 4.15, "F97–C96": 1.32, "Si71–N66": 1.73}, "bonded_neighbours_Å": {"N66": "Si63 1.73, Si71 1.73, Si51 1.74", "Si71": "F95 1.58, N66 1.73, N70 1.77, N58 1.80", "C96": "F97 1.32, F98 1.32, F99 1.32, F100 1.34", "F97": "C96 1.32"}, "bader_charges_e": {"N66": -2.31, "Si71": 3.12, "C96": 2.63, "F97": -0.66, "sum over the atoms from the gas": -0.01}, "gap_eV": {"r²SCAN+rVV10": 4.04, "HSE06-D3(BJ)": 4.96}, "dipole_e_Å": -0.59}, {"state": "the saddle", "is": "a saddle", "energy_eV": 3.33, "lengths_Å": {"Si71–F97": 1.71, "N66–C96": 2.69, "F97–C96": 2.07, "Si71–N66": 1.95}, "angles_deg": {"C96–F97–Si71": 117, "N66–Si71–F97": 81, "F97–C96–N66": 58, "Si71–N66–C96": 86}, "imaginary_wavenumber_per_cm": 234, "stiff_vibrations_per_cm": [1395, 1450], "bonded_neighbours_Å": {"N66": "Si51 1.75, Si63 1.75, Si71 1.95", "Si71": "F95 1.64, F97 1.71, N70 1.82, N58 1.85, N66 1.95", "C96": "F99 1.27, F98 1.28, F100 1.28", "F97": "Si71 1.71"}, "bader_charges_e": {"N66": -2.14, "Si71": 3.14, "C96": 2.43, "F97": -0.77, "sum over the atoms from the gas": -0.24}, "moments_muB": {"cell": 0.0, "C96": 0.13}, "gap_eV": {"r²SCAN+rVV10": 0.19, "HSE06-D3(BJ)": 1.13}, "dipole_e_Å": -0.23}, {"state": "the path's end", "is": "a minimum", "energy_eV": 0.54, "lengths_Å": {"Si71–F97": 1.57, "N66–C96": 1.45, "F97–C96": 2.68, "Si71–N66": 3.05}, "bonded_neighbours_Å": {"N66": "C96 1.45, Si63 1.76, Si51 1.81", "Si71": "F97 1.57, F95 1.59, N58 1.76, N70 1.80", "C96": "F98 1.32, F99 1.34, F100 1.38, N66 1.45", "F97": "Si71 1.57"}, "bader_charges_e": {"N66": -1.82, "Si71": 3.16, "C96": 2.23, "F97": -0.84, "sum over the atoms from the gas": -0.6}, "gap_eV": {"r²SCAN+rVV10": 3.92, "HSE06-D3(BJ)": 4.86}, "dipole_e_Å": -0.87}]}, "structures": {"about": "Positions in Å of the reacting groups and the atoms that hold them, with the vacuum along +z. The minima and saddles are r²SCAN+rVV10's. The slab is periodic in its plane, so two bonded atoms may be printed a cell apart.", "the path's start": "Si51 3.66 2.46 11.63; N58 -0.25 1.36 12.26; Si63 1.43 4.24 12.34; N66 2.21 2.71 12.56; N70 2.33 -0.01 13.31; Si71 1.27 1.40 13.21; F95 0.80 1.79 14.67; C96 4.17 4.97 15.42; F97 3.75 3.73 15.28; F98 3.26 5.69 16.06; F99 5.31 4.99 16.10; F100 4.39 5.51 14.22", "the saddle": "Si51 3.64 2.43 11.63; N58 -0.25 1.45 12.21; Si63 1.42 4.21 12.31; N66 2.20 2.67 12.60; N70 2.38 -0.04 13.37; Si71 1.12 1.27 13.44; F95 0.13 0.42 14.42; C96 3.12 3.21 15.08; F97 1.27 2.32 14.77; F98 2.56 3.67 16.13; F99 3.70 2.08 15.18; F100 3.77 4.11 14.44", "the path's end": "Si51 3.76 2.51 11.64; N58 -0.25 1.34 12.24; Si63 1.47 4.36 12.38; N66 2.58 3.09 12.88; N70 2.23 -0.13 13.43; Si71 0.70 0.80 13.62; F95 -0.31 -0.04 14.49; C96 3.19 3.31 14.17; F97 0.86 2.04 14.57; F98 2.39 3.74 15.14; F99 3.77 2.20 14.63; F100 4.18 4.27 14.10"}, "notes_on_the_results": {"doubts": ["Another proposed path, which might be lower, came to nothing in DFT. It reacted in another way first.", "The single point of the saddle has a force of 0.17 eV/Å, where the run that made its structure had 0.01. That run had no spin, and the single point has moments."]}, "run_times": ["search for the lowest product with the learned potential PET-MAD and D3(BJ) (100 atoms): 467 s on 16 vCPUs (AMD EPYC).", "search for the step's paths with the learned potential PET-MAD and D3(BJ) (100 atoms): 4,511 s on 16 vCPUs (AMD EPYC).", "starts for a second search with the learned potential PET-MAD and D3(BJ) (100 atoms): 549 s on 8 vCPUs (AMD EPYC).", "searches for saddles and their ends with a learned potential, and not DFT (100 atoms): 170 s on one shared H100.", "r²SCAN+rVV10 relaxation in VASP, with the learned potential PET-MAD choosing the steps, 7 runs (95 to 100 atoms): 179 to 744 s each on 32 vCPUs (AMD EPYC, Intel Xeon).", "r²SCAN+rVV10 single point in VASP, after a rough start in RPBE, 10 runs (95 to 100 atoms): 172 to 581 s each on 32 vCPUs (AMD EPYC).", "r²SCAN+rVV10 relaxation of a molecule in VASP, with the learned potential PET-MAD choosing the steps (5 atoms): 335 s on 8 vCPUs (AMD EPYC).", "r²SCAN+rVV10 single point of a molecule in VASP, after a rough start in RPBE (5 atoms): 136 s on 8 vCPUs (AMD EPYC).", "r²SCAN+rVV10 search for saddles and their ends in VASP, with the learned potential PET-MAD choosing the steps, 2 runs (100 atoms): 9,672 to 87,170 s each on 32 vCPUs (AMD EPYC).", "first guesses at the step's saddles with the learned potential PET-MAD and D3(BJ) (100 atoms): 469 s on 16 vCPUs (AMD EPYC).", "relaxations with a learned potential, and not DFT (100 atoms): 20 s on one shared H100.", "checks of the proposed structures with the learned potential PET-MAD and D3(BJ) (100 atoms): 18 s on 8 vCPUs (AMD EPYC).", "rev-vdW-DF2 single point in VASP, after a rough start in RPBE, 5 runs (95 to 100 atoms): 121 to 1,472 s each on 16 vCPUs (AMD EPYC, Intel Xeon).", "RPBE single point in VASP, after a rough start in RPBE, 5 runs (95 to 100 atoms): 88 to 619 s each on 16 vCPUs (AMD EPYC, Intel Xeon).", "HSE06-D3(BJ) single point in VASP, after a rough start in RPBE, 5 runs (95 to 100 atoms): 187 to 1,912 s each on 32 vCPUs (AMD EPYC, Intel Xeon).", "rev-vdW-DF2 single point of a molecule in VASP, after a rough start in RPBE (5 atoms): 41 s on 8 vCPUs (AMD EPYC).", "RPBE single point of a molecule in VASP, after a rough start in RPBE (5 atoms): 19 s on 8 vCPUs (AMD EPYC).", "HSE06-D3(BJ) single point of a molecule in VASP, after a rough start in RPBE (5 atoms): 29 s on 8 vCPUs (AMD EPYC).", "r²SCAN+rVV10 force constants by finite differences in VASP, 4 runs (95 to 100 atoms): 2,278 to 4,183 s each on 32 vCPUs (AMD EPYC).", "r²SCAN+rVV10 force constants by finite differences in VASP (5 atoms): 697 s on 8 vCPUs (AMD EPYC)."]}